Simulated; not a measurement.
{"formula": "Li3MnSiO4(CO3)", "space_group": "P2_1/m", "property": "altermagnetism and spin splitting", "method": {"name": "r²SCAN+U (U = 1.7 eV on Mn)", "program": "dft", "known_error": "Its classing of a given order agreed with a second analysis for all 137 antiferromagnets in our tests, so it is as sure as the calculated order and structure."}, "notes": ["These values belong to the calculated collinear order, which may well not be the real one, and another order would have others.", "In the calculated order, spins are opposed in half of the Mn–Mn pairs at 4.71 Å and in all at 4.97 Å. The real crystal's pattern can be another.", "The remaining notes are on the crystal's structure and ground state.", "In our tests on oxides, the gap in r²SCAN with a U missed measured ones by 0.5 eV on average, and was about as often too wide as too narrow.", "r²SCAN+U can choose the wrong magnetic order, or give one to a crystal that really has none."], "values": {"is_altermagnet": false, "largest_spin_moment_within_a_sphere_μB": 3.32}, "structure": {"cell": {"a": 4.966, "b": 6.214, "c": 8.452, "beta": 93.94}, "sites": [["Li", "2e", 0.2257, 0.25, 0.1169], ["Li", "4f", 0.2565, 0.5287, 0.7216], ["Mn", "2e", 0.8085, 0.25, 0.6691], ["Si", "2e", 0.2827, 0.25, 0.4228], ["C", "2e", 0.7139, 0.25, 0.9676], ["O", "2e", 0.1735, 0.25, 0.5986], ["O", "2e", 0.5465, 0.25, 0.8413], ["O", "2e", 0.6102, 0.25, 0.439], ["O", "2e", 0.6195, 0.25, 0.1052], ["O", "2e", 0.9649, 0.25, 0.9474], ["O", "4f", 0.166, 0.0522, 0.3094]], "relaxed_in": "r²SCAN+U (U = 1.7 eV on Mn)", "starting_structure": "a calculated one from the Materials Project"}, "ground_state": {"method": "r²SCAN+U", "program": "dft", "energy_above_hull_meV_per_atom": 42, "magnetic_order": "antiferromagnetic"}, "notes_on_the_results": {"notes": ["It isn't an altermagnet, since a translation takes one spin's atoms to the other's, which makes the two spins' bands the same at every k-point. None of the orders that were searched is one."]}}